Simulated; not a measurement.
{"formula": "CsCuCoBr5", "space_group": "P-1", "property": "relaxed structure and formation energy", "method": {"name": "r²SCAN+U+rVV10 (U = 2.3 eV on Co)", "program": "dft", "known_error": "On oxides and halides with a U in our tests, it missed measured formation enthalpies by 0.03 eV per atom and volumes by 2% on average. Its competing phases and elements may have used any of our builds. Put on one zero, their energies agreed within 0.13 meV per atom in nine of ten, but about one magnetic run in fifty ended in another state."}, "notes": ["A learned potential took the relaxation's first steps, and DFT finished it. No distortion of lower symmetry was looked for, except any that an order of spins or orbitals brings, so the crystal may be unstable against one.", "The hull is built from a list of measured and predicted phases of these elements, in the same method. Most of those were relaxed by a learned potential and then loosely by DFT, which in a few left the potential's cell as it was.", "The energies of the metals with a U, and of O₂, F₂ and Cl₂, each have a shift that is fitted to measured formation enthalpies.", "A label such as Cu1 counts that element's sites, in the structure's order.", "The formation energy is relative to bcc Cs, fcc Cu, Co's fitted energy and solid Br₂.", "Our list of phases has no other structure of this formula, so none was compared.", "r²SCAN binds monovalent Cu in halides too weakly against divalent Cu and the metal, by 0.3 to 0.5 eV for each Cu atom in our tests against measurement. So it makes the real CuCl, CuBr and CuI unstable, and halides with less Cu too stable.", "r²SCAN+U+rVV10 can choose the wrong magnetic order, or give one to a crystal that really has none.", "With a U, an order of the d orbitals can distort a crystal far more than it really does."], "caution": "Some of these results are doubtful; see the notes after them.", "values": {"formation_energy_eV_per_atom": -0.911, "energy_above_hull_meV_per_atom": 46, "band_gap_eV": 0.17, "gap_is_direct": false, "least_direct_gap_eV": 0.58, "density_g_per_cm3": 4.63, "volume_Å3_per_atom": 29.34, "magnetic_order": "ferrimagnetic", "kind_of_order_is_decided_in_this_method": false, "net_moment_μB_per_formula_unit": 2.0, "dimensions_of_bonding": 3, "is_polar": false, "nearest_neighbours_Å": {"Co–Br": 2.38, "Cu–Br": 2.4, "Cs–Br": 3.61}, "neighbours": {"Cs": "11 Br at 3.61 to 4.03 Å", "Cu1": "6 Br (2 at 2.46, 2 at 2.47 and 2 at 2.94 Å) [CuBr₆ octahedron, uneven bonds]", "Cu2": "6 Br (2 at 2.40, 2 at 2.51 and 2 at 3.07 Å) [CuBr₆ octahedron, uneven bonds, angles 84 to 96°]", "Co": "4 Br (1 at 2.38, 1 at 2.41 and 2 at 2.43 Å) [CoBr₄ tetrahedron, angles 103 to 117°]", "Br1": "2 Cu at 2.40 and 2.94 Å (132° apart) and 3 Cs (1 at 3.81, 1 at 3.87 and 1 at 4.03 Å)", "Br2 and Br5": "1 Co at 2.41 to 2.43 Å, 1 Cu at 2.47 to 2.51 Å (Co–Br–Cu 119 to 124°) and 2 Cs at 3.62 to 3.80 Å", "Br3": "1 Co at 2.38 Å, 1 Cu at 3.07 Å (Co–Br–Cu 166°) and 3 Cs (1 at 3.61, 1 at 3.69 and 1 at 3.70 Å)", "Br4": "1 Co at 2.43 Å, 1 Cu at 2.46 Å (Co–Br–Cu 122°) and 1 Cs at 3.83 Å"}, "lowest_mixture_of_other_formulas": [{"formula": "CsCoBr3", "space_group": "P6_3/mmc", "share_of_atoms": 0.625, "formation_energy_eV_per_atom": -1.277, "structure_is_by_analogy": true}, {"formula": "CuBr2", "space_group": "C2/m", "share_of_atoms": 0.375, "formation_energy_eV_per_atom": -0.422, "structure_is_from": "the Materials Project"}], "energy_above_that_mixture_meV_per_atom": 46}, "structure": {"cell": {"a": 7.284, "b": 7.465, "c": 9.776, "alpha": 98.21, "beta": 109.15, "gamma": 105.08}, "sites": [["Cs", "2i", 0.2957, 0.6123, 0.3396], ["Cu", "1a", 0, 0, 0], ["Cu", "1b", 0, 0, 0.5], ["Co", "2i", 0.345, 0.74, 0.8185], ["Br", "2i", 0.162, 0.072, 0.3279], ["Br", "2i", 0.1615, 0.7494, 0.9855], ["Br", "2i", 0.2058, 0.4295, 0.6519], ["Br", "2i", 0.3133, 0.2522, 0.0267], ["Br", "2i", 0.328, 0.9648, 0.6646]], "relaxed_in": "r²SCAN+U+rVV10 (U = 2.3 eV on Co)", "before_relaxation": {"source": "a calculated one from the Alexandria database", "space_group": "C2/c", "cell": {"a": 10.365, "b": 12.653, "c": 9.057, "beta": 105.01}, "sites": [["Cs", "4e", 0, 0.3598, 0.25], ["Cu", "4a", 0, 0, 0], ["Co", "4e", 0, 0.7192, 0.25], ["Br", "4e", 0, 0.071, 0.25], ["Br", "8f", 0.1138, 0.1711, 0.6091], ["Br", "8f", 0.1547, 0.3887, 0.9195]]}}, "notes_on_the_results": {"notes": ["The crystal's relaxation moved far from the starting structure.", "The crystal's relaxation began in space group C2/c with 16 atoms in the primitive cell, and didn't keep that symmetry.", "Through its 6 Br, each Cu shares corners with 2 Cu (Cu–Br–Cu 132°) and 4 Co. Through its 4 Br, Co shares corners with 4 Cu. That count leaves out Cs.", "The magnetic order is undecided, since the order that was lowest in rougher runs has no final run on this structure.", "The pattern of the opposed spins is in doubt, since the order that was lowest in rougher runs seems to lack a change of structure by which the ground state gained.", "Occupations of the d shells' natural orbitals, out of 1 for each spin, with U = 2.3 eV on Co: Co, majority 1.00 × 3, 0.99 × 2 and minority 0.99 × 2, 0.14, 0.11 × 2.", "The electrons with a U may settle in several states, and this is the lowest that a search found in this cell. The orbitals with a U have less symmetry than the starting structure, and the atoms were free to follow.", "The band gap runs from the top of the valence bands at the zone-boundary point k = (0, 0.5, 0) in the minority spin to the bottom of the conduction bands at the zone-boundary point k = (−0.5, 0.5, 0.5) in the other. The least direct gap within one spin lies at a point near k = (−0.51, 0.49, 0.31). Here k is in the reciprocal axes of the conventional cell.", "The crystal has moments on Cu, which has no U, and in our tests on such compounds so narrow a gap in r²SCAN+U+rVV10 was typically a seventh of HSE06's."]}, "run_times": {"relaxation_and_ground_state": ["The learned potential PET-OMat, first guess at the structure, which DFT may not use (16 atoms): 11 s on 4 vCPUs (AMD EPYC).", "r²SCAN+U+rVV10 single point, 4 runs (16 atoms, spin-polarised): from 22 s (12 k-points, light settings) to 55 s (18 k-points) on 4 vCPUs (Intel Xeon), summing to 2.7 min.", "r²SCAN+U+rVV10 single point, 68 runs: from 8 s (16 atoms, 3×3×3 k-mesh, spin-polarised) to 2.6 min (16 atoms, 240 k-points, spin-polarised) on 16 vCPUs, summing to 48 min.", "r²SCAN+U+rVV10 search for the lowest filling of the orbitals, 3 runs (16 atoms, spin-polarised, light settings): from 1.7 min to 5.4 min (both of those: 8 k-points) on 4 vCPUs (Intel Xeon), summing to 12 min.", "r²SCAN+U+rVV10 relaxation, 13 runs (spin-polarised): from 21 s (16 atoms, 45 k-points, 2 steps) to 2.2 min (16 atoms, 48 k-points, 10 steps) on 16 vCPUs, summing to 15 min.", "r²SCAN+U+rVV10 single point (32 atoms, 32 k-points, spin-polarised, light settings): 77 s on 16 vCPUs (Intel Xeon).", "r²SCAN+U+rVV10 single point with band energies, 3 runs (16 atoms, 80 k-points, spin-polarised): from 59 s (bands at 30 k-points) to 95 s (bands at 185 k-points) on 16 vCPUs (Intel Xeon), summing to 4.1 min.", "Together these used 19 vCPU-hours."]}}